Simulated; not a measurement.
{"formula": "NiGe3P4", "space_group": "I-42m", "property": "relaxed structure and formation energy", "method": {"name": "r²SCAN", "program": "dft", "known_error": "On compounds other than oxides and halides in our tests, it missed measured formation enthalpies by 0.06 eV per atom and volumes by 1.6% on average. Its competing phases and elements may have used one too. Put on one zero, their energies agreed within 0.13 meV per atom in nine of ten, but about one magnetic run in fifty ended in another state."}, "notes": ["A learned potential took the relaxation's first steps, and DFT finished it. No distortion of lower symmetry was looked for, except any that an order of spins or orbitals brings, so the crystal may be unstable against one.", "The hull is built from a list of measured and predicted phases of these elements, in the same method. Most of those were relaxed by a learned potential and then loosely by DFT, which in a few left the potential's cell as it was.", "In our tests the cohesive energies of 22 transition metals missed by 0.4 eV per atom on average, and a compound carries its elements' errors in proportion.", "A label such as Ge1 counts that element's sites, in the structure's order.", "The formation energy is relative to ferromagnetic fcc Ni, diamond Ge and black P (measured enthalpies usually start from red P or else from white P, which lies higher).", "Our list of phases has no other structure of this formula, so none was compared."], "caution": "Some of these results are doubtful; see the notes after them.", "values": {"formation_energy_eV_per_atom": -0.169, "energy_above_hull_meV_per_atom": 7, "cohesive_energy_eV_per_atom": 3.9, "band_gap_eV": 0.0, "states_at_fermi_level_per_eV_per_atom": 0.01, "unenhanced_sommerfeld_coefficient_mJ_per_K2_per_mol_of_atoms": 0.02, "density_g_per_cm3": 4.42, "volume_Å3_per_atom": 18.83, "magnetic_order": "none", "dimensions_of_bonding": 3, "is_polar": false, "nearest_neighbours_Å": {"Ni–P": 2.14, "Ge–P": 2.35}, "neighbours": {"Ni": "4 P at 2.14 Å [NiP₄ tetrahedron]", "Ge1": "4 P at 2.35 Å [GeP₄ tetrahedron, angles 106 to 117°]", "Ge2": "4 P at 2.37 Å [GeP₄ tetrahedron, angles 105 to 112°]", "P": "1 Ni at 2.14 Å and 3 Ge (1 at 2.35 and 2 at 2.37 Å)"}, "shortest_distances_of_other_pairs_Å": {"Ni–Ge": 3.76, "Ge–Ge": 3.76}, "lowest_mixture_of_other_formulas": [{"formula": "GeP", "space_group": "C2/m", "share_of_atoms": 0.5, "formation_energy_eV_per_atom": -0.024, "structure_is_from": "the Materials Project"}, {"formula": "NiP2", "space_group": "Pnnm", "share_of_atoms": 0.375, "formation_energy_eV_per_atom": -0.436, "structure_is_by_analogy": true}, {"formula": "Ge", "share_of_atoms": 0.125}], "energy_above_that_mixture_meV_per_atom": 7}, "structure": {"cell": {"a": 5.316, "c": 10.658}, "sites": [["Ni", "2a", 0, 0, 0], ["Ge", "2b", 0, 0, 0.5], ["Ge", "4d", 0, 0.5, 0.25], ["P", "8i", 0.2336, 0.2336, 0.1154]], "relaxed_in": "r²SCAN", "before_relaxation": {"source": "a calculated one from the Alexandria database", "space_group": "I-42m", "cell": {"a": 5.379, "c": 10.783}, "sites": [["Ni", "2a", 0, 0, 0], ["Ge", "2b", 0, 0, 0.5], ["Ge", "4d", 0, 0.5, 0.25], ["P", "8i", 0.2334, 0.2334, 0.1153]]}}, "notes_on_the_results": {"notes": ["The states at the Fermi level are averaged over about 0.1 eV. The mesh of k-points doesn't resolve so few, so they and the Sommerfeld coefficient are only rough.", "Through its 4 P, Ni shares corners with 12 Ge. Through its 4 P, each Ge shares corners with 4 Ni and 8 Ge (Ge–P–Ge 105 to 106°).", "The NiP₂ in the mixture lies 20 meV per atom below a measured form, which is in space group C2/c (COD 1526196).", "The relaxed crystal is itself among the listed phases, one built by analogy with a form of NiSi₃P₄.", "No moments survive from a start with parallel spins.", "Any gap is under 0.05 eV, as the valence and conduction bands touch or nearly do. They are at most 0.04 eV apart.", "Its bands, in r²SCAN, touch or overlap only slightly, and that functional can close a real gap."]}, "run_times": {"relaxation_and_ground_state": ["The learned potential PET-OMat, first guess at the structure, which DFT may not use (8 atoms): 10 s on 4 vCPUs (AMD EPYC).", "r²SCAN single point, 5 runs (8 atoms): from 8 s (200 k-points, light settings) to 15 s (600 k-points) on 4 vCPUs (AMD EPYC), summing to 54 s.", "r²SCAN relaxation (8 atoms, 245 k-points, 5 steps): 15 s on 4 vCPUs (AMD EPYC).", "r²SCAN single point with band energies, 2 runs (8 atoms, 288 k-points): 13 s (bands at 14 k-points) and 25 s (bands at 153 k-points) on 4 vCPUs (AMD EPYC).", "r²SCAN single point with band energies (8 atoms, 288 k-points, bands at 463 k-points): 19 s on 16 vCPUs (AMD EPYC).", "Together these used 13 vCPU-minutes."]}}